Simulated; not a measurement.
{"formula": "SrSiO3", "space_group": "Pm-3m", "property": "refractive index and optical absorption", "method": {"name": "r²SCAN by independent particles, moved to HSE06's gap, without excitons, local fields, phonons or spin–orbit coupling", "program": "dft", "known_error": "In our tests on 54 crystals with direct gaps over 1.2 eV, it missed the refractive index measured below the gap by 3% on average, while Abbe numbers were about a quarter too high, and absorption near the edge was often only half the measured."}, "notes": ["The remaining notes are on the crystal's structure and ground state.", "The gap in r²SCAN is typically 20 to 30% too narrow, by our tests."], "caution": "The crystal's structure or ground state is in some doubt; see the notes after the results.", "structure": {"cell": {"a": 3.658}, "sites": [["Sr", "1a", 0, 0, 0], ["Si", "1b", 0.5, 0.5, 0.5], ["O", "3c", 0, 0.5, 0.5]], "relaxed_in": "r²SCAN", "starting_structure": "a guess, made by putting other elements into a known structure and scaling its cell"}, "values": {"refractive_index_at_long_wavelengths": 1.87, "electronic_permittivity": 3.5, "refractive_index_at_589_nm": 1.89, "abbe_number": 71, "onset_of_direct_absorption_at_1_per_μm_eV": 5.44, "onset_above_band_gap_eV": 0.71, "onset_of_direct_absorption_at_10_per_μm_eV": 8.48, "direct_absorption_at_589_nm_per_μm": 0, "efficiency_of_an_ideal_solar_cell_0.5_μm_thick_by_direct_absorption_percent": 0.0}, "measured": ["Measured on SrSiO3 (amorphous): refractive index 1.633 (at 589 nm).", "Measured on SrSiO3 (monoclinic): refractive index 1.637 (at 589 nm, larger of two listed indices)."], "ground_state": {"method": "r²SCAN", "program": "dft", "energy_above_hull_meV_per_atom": 278, "magnetic_order": "none"}, "notes_on_the_results": {"notes": ["Every transition is moved up by 0.94 eV, which makes the least direct gap 5.42 eV, as in HSE06. The band gap in HSE06 is 4.73 eV, and without phonons nothing is absorbed between the two.", "The transition across r²SCAN's least direct gap, at Γ, is allowed: its Kane energy 2|p|²/m is 5.24 eV, as a mean over polarisations. That is summed over the 3 transitions within about 0.03 eV of the lowest.", "Up to 12 eV, the mean ε₂, smoothed by 0.1 eV, has a peak of 3.9 at 10.7 eV.", "The onsets share the error of HSE06's gap. In our tests on crystals other than halides to which it gave 4 to 6 eV, HSE06 missed 14 measured band gaps by 0.4 eV on average, nearly always too narrow, and 28 edges of absorption by as much, either way.", "The remaining notes are on the crystal's structure and ground state.", "The crystal's relaxation began in space group Pnma with 20 atoms in the primitive cell, and ended within 0.03 Å of the higher symmetry of space group Pm-3m.", "The crystal lies 278 meV per atom above another structure of this formula, a measured one (COD 2006166) in space group C2/c."]}, "run_times": {"this_property": ["HSE06 single point with band energies (5 atoms, 5×5×5 k-mesh, bands at 2 k-points): 10 s on 16 vCPUs (AMD EPYC).", "r²SCAN single point with independent-particle optics, 2 runs (5 atoms, 500 k-points): 3 s (1 k-point for the optics, 14 empty bands) and 9 s (18 empty bands, k·p interpolation between the k-points) on 4 vCPUs (AMD EPYC).", "Together these used 3.5 vCPU-minutes."]}}